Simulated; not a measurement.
{"formula": "CsNiPO4·6H2O", "space_group": "F-43m", "property": "electronic permittivity and Born charges", "method": {"name": "HSE06 perturbation theory, with the ions held, on the structure from r²SCAN+U (U = 2.4 eV on Ni), in its magnetic order", "program": "dft", "known_error": "In our tests of HSE06 on 15 magnetic insulators, beside four in which it gave no value or didn't finish, the electronic permittivity was typically 6% from the measured one, and no crystal's mean error was much over 10%, except in two compounds of Eu, whose values were 20 and 51% too high, but no tested crystal was molecular or hydrogen-bonded."}, "notes": ["The indices and the reflectance, at normal incidence, hold well below the gap and above the vibrations, and the polarisability is by Clausius and Mossotti's relation.", "Tensors have x along a and y in the plane of a and b, and a Born tensor is that of the atom at its site's listed position, with a row for each direction of the field. An element's sites are numbered in the structure's order.", "The remaining notes are on the crystal's structure and ground state.", "In our tests on oxides of divalent Mn or Ni, the gap in r²SCAN with a U was mostly too narrow, by up to 1.8 eV.", "r²SCAN+U can choose the wrong magnetic order, or give one to a crystal that really has none."], "caution": "Some of these results are doubtful; see the notes after them.", "values": {"electronic_permittivity": 2.27, "refractive_index": 1.51, "principal_refractive_indices": [1.508, 1.508, 1.508], "birefringence": 0.0, "reflectance_below_the_gap": 0.041, "electronic_polarisability_Å3_per_formula_unit": 17.8, "electronic_permittivity_tensor": [[2.27, 0, 0], [0, 2.27, 0], [0, 0, 2.27]], "born_charges_e": [{"site": "Cs", "mean": 1.29}, {"site": "Ni", "mean": 1.88}, {"site": "H", "mean": 0.69, "tensor": [[0.83, 0.47, -0.39], [0.47, 0.83, -0.39], [-0.34, -0.34, 0.41]]}, {"site": "P", "mean": 3.17}, {"site": "O1", "mean": -1.78, "tensor": [[-1.78, -0.29, -0.29], [-0.29, -1.78, -0.29], [-0.29, -0.29, -1.78]]}, {"site": "O2", "mean": -1.25, "tensor": [[-1.14, 0, 0], [0, -1.31, 0.4], [0, 0.4, -1.31]]}]}, "structure": {"cell": {"a": 9.995}, "sites": [["Cs", "4a", 0, 0, 0], ["Ni", "4c", 0.25, 0.25, 0.25], ["H", "48h", 0.1917, 0.1917, 0.5103], ["P", "4b", 0.5, 0.5, 0.5], ["O", "16e", 0.5893, 0.5893, 0.5893], ["O", "24g", 0.0446, 0.25, 0.25]], "relaxed_in": "r²SCAN+U (U = 2.4 eV on Ni)", "starting_structure": "a calculated one from the Materials Cloud three-dimensional crystals database, as copied in the data set Massive Atomic Diversity"}, "ground_state": {"method": "r²SCAN+U", "program": "dft", "energy_above_hull_meV_per_atom": 0, "magnetic_order": "ferromagnetic", "kind_of_order_is_decided_in_this_method": false}, "notes_on_the_results": {"notes": ["The structure's stability wasn't tested in HSE06. In r²SCAN+U a vibration at Γ is imaginary, at 87i cm⁻¹.", "The remaining notes are on the crystal's structure and ground state.", "The magnetic order is undecided, since the lowest states are too close to rank with confidence. The spins lie 7.1 Å or more apart and hardly couple, so they would be paramagnetic at all but the lowest temperatures.", "The gap depends on the order: in r²SCAN+U and on the same k-points, another state, with opposed spins and no net moment, has a gap that is 0.05 eV wider."]}, "run_times": {"this_property": ["HSE06 single point (25 atoms, 2×2×2 k-mesh, spin-polarised): 12 s on 16 vCPUs (AMD EPYC).", "HSE06 DFPT permittivity and Born charges with their ground state (25 atoms, 2×2×2 k-mesh, further k-points of its own for the field's response, spin-polarised): 69 s on 16 vCPUs (AMD EPYC).", "Together these used 22 vCPU-minutes."]}}